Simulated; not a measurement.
{"reaction": "MoCl(NMe2)4 → MoCl(NMe2)3 + NMe2", "what": "Loss of NMe2 from chlorotetrakis(dimethylamido)molybdenum as a radical, in the gas", "ligands": {"NMe2": "dimethylamido"}, "about": "Each species is calculated as one uncharged molecule in vacuum, in its lowest form found, whatever its form in a real solid, liquid or vapour. Molecules are chosen to fill series, and some have never been made.", "series": ["Loss of X from MoClX4 as a radical, in the gas", "Loss of NMe2 from Mo(NMe2)ₙCl₅₋ₙ as a radical, in the gas"], "method": {"program": "The DFT code, in Gaussian basis sets, with all electrons and scalar relativity (X2C).", "structures": "Shapes, conformers and spins were searched with the learned potential OrbMol-v2. The lowest few of each spin were then relaxed in PBE0-D3(BJ), which also gave the harmonic vibrations. That used x2c-TZVPPall on C and H, and the energies' basis on other atoms.", "energies": "Single points on those structures, each with a search for lower electronic states, in x2c-TZVPPall (quadruple zeta from K on) with added diffuse functions, and with no counterpoise correction. Open shells are unrestricted, and so is a singlet where that lowers it. Each species has the spin that is lowest in ωB97M-V, which is the main method. ωB97M(2) is a double hybrid. Its second-order term can fail badly for a partly filled d shell, above all in the first row.", "thermal_terms": "An ideal gas at 1 bar, of rigid rotors with PBE0-D3(BJ)'s unscaled harmonic vibrations. The entropy of modes under about 100 cm⁻¹ is damped by Grimme's formula. Only one conformer counts, so entropies and free energies of floppy molecules are rough. All the methods share these terms, and the spin–orbit shift.", "charges_and_bond_orders": "Intrinsic charges and spin populations come from the DFT code's own form of intrinsic atomic orbitals, and bond orders are Wiberg–Mayer indices in similar orbitals.", "spin_orbit_coupling": "Its shift is that of self-consistent two-component PBE0, in a triple-zeta basis with spin–orbit core potentials on heavy atoms. A light degenerate radical has its first-order lowering instead, and a free F, Cl or Br atom has its hydride's shift plus that lowering (an atom's from the DFT code's built-in PBE atom)."}, "check_against_measurements": "This reaction counts as unchecked, as the check had too few cases like it. On 30 measured transition metals' bond enthalpies (nearly all to F, Cl or methyl, and none of them to Zr or Hf), ωB97M-V is off by a mean of 18 kJ/mol (4.8%), and passes the marks that were set beforehand.", "check_of_the_search": "Of 139 random reactions that were searched again, with 2.5 times the effort and other random starts, 0 of 263 species and 2 of 32 saddles came out over 4 kJ/mol lower. The largest fall in a barrier was 41 kJ/mol (13%). The reaction enthalpies moved by a mean of 0.1 kJ/mol (0.04%). That leaves out 1 whose repeat hadn't ended.", "products_less_reactants": {"enthalpy_at_298_K_kJ_per_mol": {"ωB97M-V": 168.7, "PBE0-D3(BJ)": 178.7, "r²SCAN-D4": 195.3, "ωB97M(2)": 188.8}, "agreement": "The 4 values agree on its sign. They span 27 kJ/mol, or 16% of ωB97M-V's.", "its_parts_kJ_per_mol": {"ωB97M-V electronic energy": 181.5, "spin–orbit shift": -0.2, "PBE0-D3(BJ) zero-point energy": -15.2, "heating to 298 K": 2.5}, "PBE0-D3(BJ)_entropy_at_298_K_J_per_mol_K": 188, "ωB97M-V_Gibbs_energy_at_1_bar_kJ_per_mol": {"298 K": 113, "500 K": 75, "700 K": 39}, "D3(BJ)_dispersion's_part_of_PBE0's_value_kJ_per_mol": 31.0}, "the_broken_bond_in_PBE0-D3(BJ)": {"ligand": "NMe2", "distances_Å": {"Mo–N": 1.966}, "bond_order": 0.92, "relaxed_force_constant_N_per_m": 296, "ligand's_intrinsic_charge_e": -0.22, "ligand's_Bader_charge_e": -0.4, "electronic_energy_to_part_the_unrelaxed_fragments_kJ_per_mol": 346, "their_relaxation_afterwards_kJ_per_mol": {"the rest": -153, "the ligand": -1}}, "ceilings_on_the_rate": {"method": "A rough ceiling, as no path was searched: the equilibrium constant, times the rate at which the two products would rejoin if every collision of hard spheres 5 Å across did so, and at most kT/h. A barrier to rejoining, a change of spin or the need to line up makes the real rate lower, perhaps by powers of ten. It's the forward rate alone, in the high-pressure limit, so a small molecule at a reactor's pressure can be far slower, and a surface far faster. The rates aren't checked against measurements, and an error of 10 kJ/mol changes one 8-fold at 300 °C. The methods share their entropies, whose error can be tenfold too, and isn't in the spread.", "200 °C": {"log10_of_the_rate_per_s": {"ωB97M-V": 1.0, "PBE0-D3(BJ)": -0.1, "r²SCAN-D4": -2.0, "ωB97M(2)": -1.3}, "spread_across_methods_in_powers_of_ten": 2.9, "in_ωB97M-V": {"set_by": "the products' parting", "ΔH_kJ_per_mol": 167, "log10_of_the_prefactor_of_exp(−ΔH/RT)_per_s": 19.4}}, "300 °C": {"log10_of_the_rate_per_s": {"ωB97M-V": 4.1, "PBE0-D3(BJ)": 3.2, "r²SCAN-D4": 1.7, "ωB97M(2)": 2.3}, "spread_across_methods_in_powers_of_ten": 2.4, "in_ωB97M-V": {"set_by": "the products' parting", "ΔH_kJ_per_mol": 166, "log10_of_the_prefactor_of_exp(−ΔH/RT)_per_s": 19.2}}, "400 °C": {"log10_of_the_rate_per_s": {"ωB97M-V": 6.3, "PBE0-D3(BJ)": 5.5, "r²SCAN-D4": 4.3, "ωB97M(2)": 4.8}, "spread_across_methods_in_powers_of_ten": 2.1, "in_ωB97M-V": {"set_by": "the products' parting", "ΔH_kJ_per_mol": 165, "log10_of_the_prefactor_of_exp(−ΔH/RT)_per_s": 19.1}}}, "species": [{"species": "MoCl(NMe2)4", "name": "chlorotetrakis(dimethylamido)molybdenum", "formula": "C8H24ClMoN4", "spin": "doublet", "⟨S²⟩_in_ωB97M-V": 0.758, "starts_relaxed": {"by the learned potential": 32, "by DFT, until clearly higher": 1}, "in_PBE0-D3(BJ)": {"bonds_to_the_centre": [{"ligand": "Cl", "count": 1, "distances_Å": {"Mo–Cl": 2.481}, "bond_order": 0.49, "relaxed_force_constant_N_per_m": 98, "ligand's_intrinsic_charge_e": -0.59}, {"ligand": "NMe2", "count": 2, "distances_Å": {"Mo–N": 1.935}, "bond_order": 1.04, "relaxed_force_constant_N_per_m": 321, "ligand's_intrinsic_charge_e": -0.17}, {"ligand": "NMe2", "count": 1, "distances_Å": {"Mo–N": 1.966}, "bond_order": 0.92, "relaxed_force_constant_N_per_m": 296, "ligand's_intrinsic_charge_e": -0.22}, {"ligand": "NMe2", "count": 1, "distances_Å": {"Mo–N": 1.952}, "bond_order": 0.96, "relaxed_force_constant_N_per_m": 303, "ligand's_intrinsic_charge_e": -0.23}], "angles_degrees": {"Cl–Mo–N": [86, 87, 177], "N–Mo–N": [92, 93, 96, 118, 122]}, "centre's_charge_e": {"intrinsic": 1.39, "Bader": 2.2}, "centre's_intrinsic_spin_population": 0.98, "dipole_moment_D": 4.58, "highest_filled_level_eV": -5.37, "orbital_gap_eV": 3.56, "zero_point_energy_kJ_per_mol": 865.7, "entropy_at_298_K_J_per_mol_K": 635, "strongest_harmonic_infrared_bands_[cm⁻¹,km/mol]": [[984, 499], [2983, 211], [2989, 287], [3000, 259], [3022, 98]], "atoms_Å": "Mo 0.000 0.000 0.000; Cl 0.798 -2.348 0.072; C -0.472 -1.312 2.702; N -0.863 -0.350 1.696; C -2.201 0.146 1.957; H 0.560 -1.620 2.573; H -1.095 -2.214 2.653; H -0.595 -0.865 3.696; H -2.264 0.548 2.976; H -2.942 -0.658 1.876; H -2.471 0.936 1.259; C 2.436 1.149 -1.128; N 1.876 0.483 0.022; C 2.872 -0.129 0.860; H 3.134 1.936 -0.817; H 2.988 0.447 -1.768; H 1.654 1.611 -1.732; H 2.424 -0.537 1.763; H 3.382 -0.951 0.344; H 3.617 0.622 1.154; C -0.372 2.766 0.954; N -0.595 1.867 -0.153; C -0.931 2.602 -1.348; H -1.214 3.460 1.077; H 0.532 3.370 0.791; H -0.239 2.212 1.883; H -0.991 1.939 -2.207; H -0.170 3.366 -1.560; H -1.888 3.129 -1.238; C -2.330 -0.193 -1.825; N -0.932 -0.508 -1.639; C -0.477 -1.463 -2.622; H -2.680 0.521 -1.080; H -2.516 0.237 -2.819; H -2.944 -1.099 -1.742; H -0.995 -2.425 -2.516; H -0.676 -1.077 -3.630; H 0.588 -1.651 -2.521"}}, {"species": "MoCl(NMe2)3", "name": "chlorotris(dimethylamido)molybdenum", "formula": "C6H18ClMoN3", "spin": "singlet", "spins_tried": ["singlet", "triplet"], "electronic_energies_of_other_low_spins_over_this_one_kJ_per_mol": {"triplet": {"ωB97M-V": 20.3, "PBE0-D3(BJ)": 10.8, "r²SCAN-D4": 5.3, "ωB97M(2)": 30.4}}, "starts_relaxed": {"by the learned potential": 66, "by DFT, until clearly higher": 4}, "in_PBE0-D3(BJ)": {"bonds_to_the_centre": [{"ligand": "Cl", "count": 1, "distances_Å": {"Mo–Cl": 2.31}, "bond_order": 0.76, "relaxed_force_constant_N_per_m": 211, "ligand's_intrinsic_charge_e": -0.47}, {"ligand": "NMe2", "count": 2, "distances_Å": {"Mo–N": 1.919}, "bond_order": 1.03, "relaxed_force_constant_N_per_m": 348, "ligand's_intrinsic_charge_e": -0.23}, {"ligand": "NMe2", "count": 1, "distances_Å": {"Mo–N": 1.894}, "bond_order": 1.18, "relaxed_force_constant_N_per_m": 393, "ligand's_intrinsic_charge_e": -0.14}], "angles_degrees": {"Cl–Mo–N": [105, 116], "N–Mo–N": [106, 107]}, "centre's_charge_e": {"intrinsic": 1.07, "Bader": 1.85}, "dipole_moment_D": 3.67, "highest_filled_level_eV": -4.45, "orbital_gap_eV": 3.54, "zero_point_energy_kJ_per_mol": 647.8, "entropy_at_298_K_J_per_mol_K": 544, "strongest_harmonic_infrared_bands_[cm⁻¹,km/mol]": [[971, 121], [2981, 211], [2988, 227], [2998, 116], [3026, 114]], "atoms_Å": "Mo 0.000 0.000 0.000; Cl -0.905 -1.505 1.500; C 2.047 1.114 1.742; N 1.769 0.619 0.413; C 2.801 0.979 -0.530; H 2.949 0.644 2.155; H 2.202 2.201 1.754; H 1.223 0.873 2.419; H 2.549 0.622 -1.528; H 2.942 2.068 -0.582; H 3.766 0.540 -0.242; C -1.009 -1.125 -2.535; N 0.109 -0.960 -1.628; C 1.193 -1.868 -1.947; H -1.826 -0.462 -2.252; H -0.713 -0.893 -3.566; H -1.381 -2.157 -2.522; H 1.586 -1.669 -2.953; H 2.005 -1.753 -1.229; H 0.855 -2.911 -1.923; C -1.549 2.331 0.791; N -1.051 1.571 -0.333; C -1.139 2.308 -1.572; H -2.623 2.530 0.686; H -1.416 1.770 1.720; H -1.039 3.299 0.893; H -0.726 1.724 -2.394; H -0.591 3.259 -1.518; H -2.184 2.547 -1.812"}}, {"species": "NMe2", "name": "dimethylaminyl radical", "formula": "C2H6N", "smiles": "C[N]C", "spin": "doublet", "⟨S²⟩_in_ωB97M-V": 0.754}], "run_times": ["search over shapes, conformers and spins, with the learned potential OrbMol-v2, 3 runs (9 to 38 atoms): 11 to 399 s each on 4 vCPUs (AMD EPYC).", "PBE0-D3(BJ) relaxations and vibrations, in the DFT code, 2 runs (29 to 38 atoms): 754 to 1,004 s each on 16 vCPUs (AMD EPYC).", "single points in four functionals, with PBE0's charges and bond orders, in the DFT code, 3 runs (29 to 38 atoms): 328 to 774 s each on 16 vCPUs (AMD EPYC).", "PBE0-D3(BJ) relaxations and vibrations, in the DFT code (9 atoms): 16 s on 4 vCPUs (AMD EPYC).", "single points in four functionals, with PBE0's charges and bond orders, in the DFT code (9 atoms): 31 s on 4 vCPUs (AMD EPYC).", "PBE0 single points without and with spin–orbit coupling, in the DFT code (38 atoms): 182 s on 16 vCPUs (AMD EPYC).", "PBE0 single points without and with spin–orbit coupling, in the DFT code (29 atoms): 180 s on 8 vCPUs (Intel Xeon).", "PBE0 single points without and with spin–orbit coupling, in the DFT code (9 atoms): 23 s on 4 vCPUs (AMD EPYC).", "PBE0-D3(BJ) single points of the two unrelaxed fragments, in the DFT code (29 atoms): 73 s on 16 vCPUs (AMD EPYC)."]}